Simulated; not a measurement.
{"formula": "SrIrGa2", "space_group": "Pmmn", "property": "relaxed structure and formation energy", "method": {"name": "r²SCAN", "program": "dft", "known_error": "On alloys and other crystals with few anions or none in our tests, it missed measured formation enthalpies by 0.05 eV per atom and volumes by 1.5% on average. Its competing phases and elements may have used any of our builds. Put on one zero, their energies agreed within 0.13 meV per atom in nine of ten, but about one magnetic run in fifty ended in another state."}, "notes": ["A learned potential took the relaxation's first steps, and DFT finished it. No distortion of lower symmetry was looked for, except any that an order of spins or orbitals brings, so the crystal may be unstable against one.", "The values with spin–orbit coupling rest on a further run, with no atom moved. All the others leave it out.", "The hull is built from a list of measured and predicted phases of these elements, in the same method. Most of those were relaxed by a learned potential and then loosely by DFT, which in a few left the potential's cell as it was.", "In our tests the cohesive energies of 22 transition metals missed by 0.4 eV per atom on average, and a compound carries its elements' errors in proportion.", "The states at the Fermi level are averaged over about 0.1 eV.", "The formation energy is relative to fcc Sr (ferromagnetic in r²SCAN, unlike the real metal; the moments lower that metal by about 8 meV per Sr atom), fcc Ir and α-Ga."], "structure": {"origin_choice": 2, "cell": {"a": 4.244, "b": 6.67, "c": 6.134}, "sites": [["Sr", "2a", 0.25, 0.25, 0.0996], ["Ir", "2b", 0.25, 0.75, 0.3542], ["Ga", "4e", 0.25, 0.0413, 0.6213]], "relaxed_in": "r²SCAN", "before_relaxation": {"source": "a calculated one from the Alexandria database", "space_group": "Pmmn", "origin_choice": 2, "cell": {"a": 4.305, "b": 6.624, "c": 6.195}, "sites": [["Sr", "2a", 0.25, 0.25, 0.0986], ["Ir", "2b", 0.25, 0.75, 0.347], ["Ga", "4e", 0.25, 0.0377, 0.6254]]}}, "values": {"formation_energy_eV_per_atom": -0.601, "energy_above_hull_meV_per_atom": 46, "cohesive_energy_eV_per_atom": 4.25, "band_gap_eV": 0.0, "states_at_fermi_level_per_eV_per_atom": 0.48, "unenhanced_sommerfeld_coefficient_mJ_per_K2_per_mol_of_atoms": 1.13, "density_g_per_cm3": 8.02, "volume_Å3_per_atom": 21.71, "magnetic_order": "none", "formation_energy_with_spin_orbit_eV_per_atom": -0.596, "band_gap_with_spin_orbit_eV": 0.0, "states_at_fermi_level_with_spin_orbit_per_eV_per_atom": 0.48, "dimensions_of_bonding": 3, "is_polar": false, "nearest_neighbours_Å": {"Ir–Ga": 2.54, "Sr–Ga": 3.25}, "neighbours": {"Sr": "8 Ga (2 at 3.25, 4 at 3.35 and 2 at 3.49 Å), 6 Ir (2 at 3.50, 2 at 3.68 and 2 at 3.97 Å) and 6 Sr (4 at 4.14 and 2 at 4.24 Å)", "Ir": "6 Ga at 2.54 Å and 4 Sr (2 at 3.50 and 2 at 3.68 Å)", "Ga": "3 Ir at 2.54 Å, 3 Ga (2 at 2.65 and 1 at 2.78 Å) and 4 Sr (1 at 3.25, 2 at 3.35 and 1 at 3.49 Å)"}, "lowest_mixture_of_other_formulas": [{"formula": "SrIr2Ga2", "space_group": "Fddd", "share_of_atoms": 0.625, "formation_energy_eV_per_atom": -0.674, "structure_is_by_analogy": true}, {"formula": "SrGa2", "space_group": "P6/mmm", "share_of_atoms": 0.375, "formation_energy_eV_per_atom": -0.602, "structure_is_from": "the Materials Project"}], "energy_above_that_mixture_meV_per_atom": 46}, "notes_on_the_results": {"notes": ["Another structure of this formula, one built by analogy with a form of SrIrIn₂, in space group Cmcm, lies 18 meV per atom below the crystal. That structure has a formation energy of −0.619 eV per atom and 21.5 Å³ per atom, and is listed with 8 atoms in its primitive cell. On its own mesh of k-points, that structure's gap is zero in r²SCAN.", "No lower state came from starting with parallel or opposed spins."]}, "run_times": {"relaxation_and_ground_state": ["The learned potential PET-MAD, first guess at the structure, which DFT may not use (8 atoms): 10 s on 4 vCPUs (AMD EPYC).", "r²SCAN single point, 8 runs (8 atoms): from 6 s (210 k-points, light settings) to 31 s (200 k-points, spin-polarised, light settings) on 4 vCPUs, summing to 1.7 min.", "r²SCAN single point, 4 runs (16 atoms, spin-polarised, light settings): from 7 s (96 k-points) to 14 s (105 k-points) on 16 vCPUs, summing to 42 s.", "r²SCAN relaxation (8 atoms, 240 k-points, 6 steps): 6 s on 16 vCPUs (AMD EPYC).", "r²SCAN single point with band energies (8 atoms, 240 k-points, bands at 240 k-points): 4 s on 16 vCPUs (AMD EPYC).", "r²SCAN single point with density of states (8 atoms, 128 k-points, 1,024-point k-mesh for the density of states): 8 s on 16 vCPUs (AMD EPYC).", "r²SCAN+SOC single point with density of states (8 atoms, 128 k-points, 1,024-point k-mesh for the density of states): 17 s on 16 vCPUs (AMD EPYC).", "Together these used 28 vCPU-minutes."]}}